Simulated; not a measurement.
{"formula": "Bi14MoO24", "space_group": "P1", "property": "surface energy and band edges", "of": {"face": "(0 0 1)", "terminations": ["Bi, with O (out of 3 O) at 0.63 Å and 4 O at 1.33 Å beneath it as cut", "2 O (out of 3 O), with 4 Bi at 0.84 Å beneath it as cut"]}, "method": {"name": "r²SCAN on a slab", "program": "dft"}, "notes": ["The cut isn't flat, but goes round some atoms.", "The cut breaks 5.2 Bi–O (2.56 to 2.58 Å) bonds per nm², besides 15.6 Bi–O (2.70 to 3.00 Å) contacts, for the two new faces together.", "The slab's two sides differ, so its energy and stress are their means, and any pair of numbers is in the order of the terminations.", "The slab is bare and stoichiometric. A learned potential (PET-OMat) chose its cut.", "The values leave out spin–orbit coupling.", "The remaining notes are on the crystal's structure and ground state.", "With spin–orbit coupling a gap in r²SCAN is usually too narrow, so it needn't be nearer the real one than the gap without."], "caution": "Some of these results are doubtful; see the notes after them.", "values": {"mean_surface_energy_J_per_m2": null, "ionisation_energy_eV": null, "electron_affinity_eV": null}, "structure": {"cell": {"a": 8.767, "b": 8.793, "c": 10.585, "alpha": 65.77, "beta": 65.8, "gamma": 89.85}, "sites": [["Bi", "1a", 0, 0, 0], ["Bi", "1a", 0.0249, 0.4947, 0.6617], ["Bi", "1a", 0.1157, 0.9342, 0.3539], ["Bi", "1a", 0.1979, 0.4081, 0.9973], ["Bi", "1a", 0.25, 0.8349, 0.6611], ["Bi", "1a", 0.3368, 0.339, 0.3229], ["Bi", "1a", 0.4061, 0.8055, 0.0034], ["Bi", "1a", 0.5345, 0.7504, 0.318], ["Bi", "1a", 0.5992, 0.2128, -0.0007], ["Bi", "1a", 0.6788, 0.7156, 0.6681], ["Bi", "1a", 0.745, 0.1459, 0.3212], ["Bi", "1a", 0.8145, 0.6225, 0.9784], ["Bi", "1a", 0.9042, 0.0591, 0.6675], ["Bi", "1a", 0.942, 0.5545, 0.3175], ["Mo", "1a", 0.4839, 0.3031, 0.6315], ["O", "1a", 0.0099, 0.8743, 0.8229], ["O", "1a", 0.0727, 0.5807, 0.816], ["O", "1a", 0.0896, 0.399, 0.4183], ["O", "1a", 0.1386, 0.7688, 0.1698], ["O", "1a", 0.1646, 0.0316, 0.5088], ["O", "1a", 0.226, 0.7328, 0.5081], ["O", "1a", 0.2713, 0.209, 0.6973], ["O", "1a", 0.2882, 0.2733, 0.1709], ["O", "1a", 0.3545, 0.6484, 0.9067], ["O", "1a", 0.4717, 0.9462, 0.1619], ["O", "1a", 0.4674, 0.6065, 0.1565], ["O", "1a", 0.4873, 0.4663, 0.6887], ["O", "1a", 0.581, 0.3951, 0.4268], ["O", "1a", 0.5886, 0.9032, 0.4164], ["O", "1a", 0.5984, 0.1497, 0.7002], ["O", "1a", 0.645, 0.2733, 0.1527], ["O", "1a", 0.711, 0.8171, 0.8247], ["O", "1a", 0.769, 0.516, 0.8177], ["O", "1a", 0.7994, 0.7841, 0.1472], ["O", "1a", 0.8468, 0.1549, 0.9057], ["O", "1a", 0.8663, 0.9766, 0.5079], ["O", "1a", 0.9229, 0.6742, 0.5084], ["O", "1a", 0.9603, 0.0917, 0.1755], ["O", "1a", 0.9832, 0.4619, 0.1449]], "relaxed_in": "r²SCAN", "starting_structure": "a calculated one from the Materials Project", "slab": {"atoms": 117, "thickness_A": 25.9, "surface_cell": {"a": 8.77, "b": 8.79, "gamma": 89.9}}}, "ground_state": {"method": "r²SCAN", "program": "dft", "energy_above_hull_meV_per_atom": 0, "magnetic_order": "none"}, "notes_on_the_results": {"notes": ["As cut, the slab has an electric field inside, from a polar cut or from charge that passes between its sides, and it wasn't relaxed. Another termination of this face needn't have one. Such a field tilts a slab's levels, and makes its energy depend on its thickness. So its figures are unreliable, and none is given as a value.", "The remaining notes are on the crystal's structure and ground state.", "The ground state's band edges weren't searched for again with spin–orbit coupling, so its gap with that may be too wide.", "Without spin–orbit coupling, a wide gap in r²SCAN of an oxide of Bi is typically within about 10% of the measured edge of absorption."], "on_the_method": {"known_error": "None applies, since it gives no value."}}, "run_times": {"this_property": ["The learned potential PET-OMat, first guess at the structure, which DFT may not use (39 atoms): 19 s on 4 vCPUs (AMD EPYC).", "The learned potential PET-OMat, screening and relaxations of candidate slabs, 7 runs: from 2.2 min (at most 128 atoms, 1 face) to 11 min (at most 128 atoms, 12 faces) on 16 vCPUs, summing to 30 min.", "r²SCAN single point, 17 runs: from 23 s (39 atoms, 24 k-points) to 12 min (117 atoms, 42 k-points, cell with vacuum) on 16 vCPUs, summing to 51 min.", "r²SCAN single point, 4 runs: from 60 s (39 atoms, 20 k-points) to 6.8 min (117 atoms, 4 k-points, cell with vacuum) on 4 vCPUs (Intel Xeon), summing to 11 min.", "r²SCAN single point (117 atoms, 4 k-points, cell with vacuum): 5 s on one H100 GPU.", "r²SCAN relaxation in a fixed cell (117 atoms, 4 k-points, cell with vacuum, 10 steps): 8 s on one H100 GPU.", "r²SCAN relaxation in a fixed cell (117 atoms, 4 k-points, cell with vacuum, 10 steps): 2.5 min on 16 vCPUs (AMD EPYC).", "r²SCAN relaxation in a fixed cell, 2 runs (156 atoms, 4 k-points, cell with vacuum): 3.0 min (7 steps) and 4.0 min (8 steps) on 16 vCPUs (AMD EPYC).", "r²SCAN single point with band energies, 3 runs: from 15 s (39 atoms, 12 k-points, bands at 1 k-point) to 5.0 min (156 atoms, 4 k-points, bands at 14 k-points, cell with vacuum) on 16 vCPUs, summing to 9.8 min.", "HSE06 single point with band energies (39 atoms, 12 k-points, bands at 5 k-points): 72 s on 32 vCPUs (AMD EPYC).", "HSE06 single point, 2 runs (117 atoms, 2 k-points, cell with vacuum): 2.8 to 3.4 min each on 16 vCPUs (AMD EPYC).", "Together these used 30 vCPU-hours and 13 s of an H100.", "These runs were for 6 cuts of its faces together."]}}